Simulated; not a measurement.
{"material": "amorphous Al₇₉La₁₄B₇ oxynitride with 10% N", "family": "silicate glasses and oxynitrides", "design": {"base": "Al", "second": "La", "second_percent": 14, "third": "B", "third_percent": 7, "fourth": null, "fourth_percent": 0, "nitrogen": 10}, "nominal_atomic_percent": {"Al": 32.53, "B": 2.88, "La": 5.76, "N": 5.88, "O": 52.94}, "method": "One cell of this glass, which learned potentials quenched from the melt and DFT then relaxed. One cell's values scatter about the glass's. Springs kept the hot anions from pairing. So fast a quench leaves more disorder than a real glass has, and the composition may really crystallise or unmix. VASP then calculated the cells in r²SCAN+rVV10 at one k-point, without spin. A learned potential proposes how the ions follow a strain or a field, and directions in which it slides are pinned. That can leave one cell's modulus a fifth too high. The moduli are Voigt's averages, an upper bound. Neighbours are counted within 1.32 times the cation's usual distance to its three nearest anions, and their means are over the cations. The mean bond length averages each kind of bond's median. The formation energy is from the elements' crystals and molecules, with no correction. The electrons' responses are plain r²SCAN's. The spectrum is of independent electrons on a finer mesh, with the empty bands raised by HSE06's shift. Tauc's line is fitted where α is 30,000 to 200,000 per cm, and no gap is given where it ends well below the cells' lowest transitions. The index is at 633 nm, from ε∞ in a finite field, with that spectrum's dispersion.", "check_against_measurements": {"summary": "Against measurements on dense films and bulk glasses of oxides and oxynitrides, this method's mean error, and its root-mean-square error in a change, were: density 1% low and 5% (45 cases); Young's modulus 18% low and 21% (29 cases); index 1% high and 3% (34 cases); dielectric constant κ 3% low and 37% (76 cases); Tauc gap 13% low and 23% (31 cases, and 1 with no value). Over amorphous materials of all sorts, they were 1% high and 2% for 50 bond lengths, and 1% high and 13% for 53 coordination numbers. No formation energy or thermal conductivity was compared.", "properties": {"density": {"bar": "met", "least_change_taken_as_resolved": "12%"}, "Young's modulus": {"bar": "missed, with an error in a change of 21% (23% among films), against a bar of 11% and 64% for predicting no change", "least_change_taken_as_resolved": "26%"}, "refractive index": {"bar": "missed, with an error in a change of 4.1% among films, against a bar of 3.5% and 19% for predicting no change", "least_change_taken_as_resolved": "7%"}, "dielectric constant κ": {"bar": "missed, with an error in a change of 37% (45% among films), against a bar of 15% and 90% for predicting no change", "least_change_taken_as_resolved": "45%"}, "Tauc gap": {"bar": "missed, with an error in a change of 23%, against a bar of 9% and 39% for predicting no change", "least_change_taken_as_resolved": "26%"}, "mean bond length": {"bar": "missed, with an error in a change of 2.7% among films, against a bar of 2% and 22% for predicting no change", "least_change_taken_as_resolved": "4%"}, "mean coordination number": {"bar": "missed, with an error in a change of 13% (15% among films), against a bar of 10% and 69% for predicting no change", "least_change_taken_as_resolved": "17%"}}}, "caution": "Some of these results are doubtful; see the notes after them.", "atoms_in_the_cell": {"Al": 33, "B": 3, "La": 6, "N": 6, "O": 54}, "density_g_per_cm3": 3.614, "youngs_modulus_gpa": 113.527, "mean_coordination": 4.619, "mean_bond_length_angstrom": 1.951, "formation_energy_ev_per_atom": -3.023, "bulk_modulus_gpa": 73.765, "shear_modulus_gpa": 45.648, "failures": [], "structure_from_the_learned_potential": {"cubic_cell_side_angstrom": 10.741, "positions_angstrom": {"Al": [[1.923, 2.401, 0.157], [6.092, 7.692, 10.228], [9.25, 1.995, 4.423], [4.595, 6.501, 5.969], [9.337, 7.059, 6.597], [5.48, 3.747, 7.154], [9.648, 3.425, 9.963], [2.358, 6.125, 4.075], [9.759, 9.777, 4.28], [3.857, 10.558, 2.957], [6.56, 8.061, 7.512], [7.276, 8.122, 4.94], [6.958, 9.65, 2.175], [10.435, 6.128, 0.16], [8.196, 10.535, 6.7], [3.63, 2.323, 4.401], [7.48, 5.028, 5.168], [0.946, 4.886, 9.04], [2.609, 4.117, 2.138], [2.137, 10.546, 10.359], [10.088, 3.508, 2.173], [7.964, 5.661, 8.827], [0.985, 1.064, 2.646], [2.844, 10.649, 5.969], [10.547, 4.302, 5.379], [1.399, 7.808, 6.112], [2.946, 1.671, 7.797], [5.596, 4.132, 2.646], [7.408, 2.21, 0.754], [1.893, 9.138, 3.642], [0.5, 10.272, 7.839], [2.443, 4.946, 6.787], [10.61, 2.467, 7.505]], "B": [[6.5, 2.441, 4.931], [8.901, 0.525, 2.248], [7.897, 1.747, 8.673]], "La": [[8.838, 9.062, 9.906], [4.946, 4.599, 10.185], [2.811, 7.656, 8.983], [5.179, 0.303, 9.266], [4.469, 7.551, 2.097], [7.89, 6.426, 1.805]], "N": [[9.825, 1.512, 2.669], [9.665, 5.155, 9.436], [8.141, 7.26, 7.93], [0.645, 10.34, 3.788], [6.947, 8.499, 0.805], [9.205, 2.25, 8.654]], "O": [[9.529, 9.983, 7.717], [6.72, 3.522, 5.862], [9.044, 0.304, 5.277], [1.543, 9.509, 6.572], [1.15, 3.038, 2.139], [0.745, 4.098, 7.334], [5.427, 10.442, 2.368], [3.585, 9.605, 10.23], [4.949, 7.435, 7.412], [9.614, 7.6, 0.538], [2.842, 9.266, 2.188], [6.586, 6.572, 5.571], [6.358, 8.986, 9.006], [2.379, 5.813, 2.38], [10.099, 5.226, 1.616], [9.09, 8.198, 5.071], [3.171, 3.555, 0.592], [10.132, 2.609, 5.852], [1.418, 0.799, 0.894], [2.891, 1.279, 3.148], [4.032, 6.693, 4.304], [6.958, 9.288, 6.245], [7.509, 2.049, 4.179], [5.252, 1.948, 4.874], [0.938, 9.655, 9.421], [9.725, 3.805, 3.866], [2.712, 5.01, 8.554], [2.761, 1.755, 5.858], [1.241, 6.305, 10.133], [4.487, 6.99, 10.361], [6.981, 4.799, 3.525], [4.486, 2.615, 8.053], [3.403, 9.79, 4.568], [1.387, 7.613, 4.359], [3.693, 0.036, 7.497], [2.781, 1.39, 9.635], [7.021, 6.144, 10.262], [9.134, 5.425, 5.802], [4.241, 4.731, 6.31], [1.55, 4.87, 5.088], [0.212, 7.182, 7.136], [0.711, 3.311, 9.998], [1.083, 1.211, 7.708], [7.025, 1.938, 9.78], [7.301, 0.923, 7.711], [5.367, 5.522, 1.622], [6.029, 2.988, 1.387], [3.924, 3.741, 3.349], [8.688, 9.993, 2.844], [7.918, 0.588, 1.252], [6.711, 8.238, 3.351], [2.72, 6.753, 6.529], [6.559, 4.605, 8.25], [8.887, 3.147, 0.776]]}}, "structure_relaxed_by_dft": {"cubic_cell_side_angstrom": 10.75, "positions_angstrom": {"Al": [[1.908, 2.403, 0.166], [6.103, 7.701, 10.218], [9.268, 2.0, 4.432], [4.601, 6.516, 5.958], [9.353, 7.049, 6.611], [5.49, 3.757, 7.164], [9.652, 3.437, 9.978], [2.361, 6.137, 4.064], [9.772, 9.775, 4.298], [3.865, 10.58, 2.989], [6.569, 8.075, 7.512], [7.291, 8.113, 4.946], [6.974, 9.653, 2.19], [10.453, 6.142, 0.165], [8.205, 10.544, 6.702], [3.631, 2.34, 4.411], [7.487, 5.026, 5.172], [0.932, 4.895, 9.033], [2.605, 4.12, 2.133], [2.153, 10.551, 10.383], [10.093, 3.506, 2.171], [7.973, 5.665, 8.84], [0.979, 1.058, 2.65], [2.812, 10.676, 5.981], [10.566, 4.296, 5.402], [1.395, 7.808, 6.116], [2.946, 1.692, 7.815], [5.597, 4.146, 2.646], [7.406, 2.205, 0.757], [1.893, 9.153, 3.652], [0.503, 10.282, 7.856], [2.452, 4.957, 6.779], [10.615, 2.467, 7.52]], "B": [[6.508, 2.438, 4.931], [8.91, 0.524, 2.265], [7.903, 1.739, 8.686]], "La": [[8.854, 9.099, 9.927], [4.938, 4.601, 10.187], [2.805, 7.657, 8.981], [5.182, 0.296, 9.245], [4.475, 7.585, 2.071], [7.896, 6.429, 1.797]], "N": [[9.834, 1.515, 2.668], [9.681, 5.169, 9.441], [8.14, 7.256, 7.93], [0.642, 10.356, 3.798], [6.927, 8.507, 0.807], [9.206, 2.254, 8.67]], "O": [[9.542, 9.991, 7.721], [6.725, 3.523, 5.87], [9.048, 0.301, 5.275], [1.534, 9.509, 6.592], [1.149, 3.035, 2.107], [0.729, 4.108, 7.32], [5.44, 10.428, 2.419], [3.605, 9.607, 10.244], [4.955, 7.453, 7.407], [9.644, 7.628, 0.534], [2.847, 9.299, 2.203], [6.587, 6.565, 5.569], [6.381, 9.002, 9.007], [2.379, 5.816, 2.37], [10.094, 5.226, 1.61], [9.112, 8.195, 5.086], [3.178, 3.546, 0.592], [10.133, 2.598, 5.871], [1.405, 0.793, 0.894], [2.886, 1.292, 3.16], [4.03, 6.72, 4.296], [6.973, 9.293, 6.24], [7.524, 2.051, 4.184], [5.252, 1.952, 4.871], [0.956, 9.663, 9.431], [9.769, 3.794, 3.874], [2.7, 5.009, 8.545], [2.762, 1.777, 5.869], [1.248, 6.305, 10.141], [4.497, 6.994, 10.348], [6.991, 4.792, 3.524], [4.487, 2.632, 8.07], [3.392, 9.82, 4.587], [1.396, 7.624, 4.365], [3.677, 0.051, 7.498], [2.782, 1.386, 9.655], [7.035, 6.156, 10.275], [9.144, 5.426, 5.796], [4.255, 4.745, 6.316], [1.558, 4.879, 5.088], [0.222, 7.163, 7.151], [0.708, 3.306, 9.986], [1.087, 1.211, 7.718], [7.027, 1.907, 9.803], [7.307, 0.911, 7.721], [5.372, 5.538, 1.625], [6.033, 3.007, 1.381], [3.928, 3.754, 3.348], [8.703, 9.993, 2.857], [7.908, 0.587, 1.279], [6.751, 8.218, 3.344], [2.725, 6.762, 6.528], [6.574, 4.596, 8.274], [8.889, 3.14, 0.778]]}}, "notes_on_the_results": {"known_limit": "Over the 6 cells of amorphous Al₇₉La₁₄B₇ oxynitride with 10% N, 2 of the 18 B atoms have only two neighbours. The learned potential's fast quench often leaves such atoms, so boron's coordination here, and the properties that depend on it, needn't be a real glass's."}, "run_times": ["melt and quench on the learned potential PET-MAD-S 1.6, 6 runs (102 atoms): 3,158 to 4,599 s each on 4 vCPUs (AMD EPYC, Intel Xeon).", "r²SCAN+rVV10 relaxation in VASP, 6 runs (102 atoms): 250 to 447 s each on 16 vCPUs (AMD EPYC, Intel Xeon).", "r²SCAN response to a field in VASP, 4 runs (102 atoms): 740 to 1,216 s each on 16 vCPUs (Intel Xeon).", "r²SCAN+rVV10 force constants in VASP, 4 runs (102 atoms): 528 to 970 s each on 16 vCPUs (AMD EPYC, Intel Xeon).", "r²SCAN+rVV10 elastic constants in VASP, 6 runs (102 atoms): 748 to 1,933 s each on 16 vCPUs (AMD EPYC, Intel Xeon).", "HSE06 levels in VASP, 4 runs (102 atoms): 116 to 225 s each on 16 vCPUs (AMD EPYC, Intel Xeon).", "r²SCAN optical spectrum in VASP, 4 runs (102 atoms): 489 to 826 s each on 16 vCPUs (AMD EPYC, Intel Xeon)."]}